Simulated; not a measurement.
{"formula": "Tl3U2PuTe6", "space_group": "C2/m", "property": "effective masses", "method": {"name": "r²SCAN+rVV10 without spin–orbit coupling or phonons, as the bare bands' conductivity masses, averaged over each edge's carriers at 300 K", "program": "The DFT code and BoltzTraP2 26.3.1", "known_error": "We have no test on magnets or on f bands, whose masses depend strongly on the functional."}, "notes": ["A carrier's mass is the harmonic mean over directions.", "The distance to the next band is the least at one k-point, among the states within 0.1 eV of the edge.", "The moments are held in their order, which a real crystal may have lost at 300 K. Another order, even of nearly the same energy, can halve or double a heavy mass.", "Values are capped at 50 mₑ. A heavier mass is only rough, and the interpolation's noise can make it far too light.", "In reality an actinide's 5f bands are much changed by spin–orbit coupling and by correlation, which are left out, so the figures for any edge that is made of them are only a rough guide.", "The remaining notes are on the crystal's structure and ground state.", "A partly filled 5f shell has several states in r²SCAN, and a calculation can end in one that is up to 0.1 eV per atom above the lowest, with another gap and another ranking of the magnetic orders.", "The ground state's moments on uranium and plutonium are the spins alone, without the orbital moments that spin–orbit coupling brings. The real moments on uranium and plutonium, and their order, may be quite different, or they may vanish.", "The ground state leaves out spin–orbit coupling, which may narrow or close its gap.", "r²SCAN+rVV10 can choose the wrong magnetic order, or give one to a crystal that really has none."], "caution": "Some of these results are doubtful; see the notes after them.", "structure": {"cell": {"a": 7.779, "b": 13.416, "c": 8.552, "beta": 107.43}, "sites": [["Tl", "2a", 0, 0, 0], ["Tl", "4g", 0, 0.3333, 0], ["U", "4h", 0, 0.1668, 0.5], ["Pu", "2d", 0, 0.5, 0.5], ["Te", "4i", 0.2397, 0, 0.721], ["Te", "8j", 0.2414, 0.3332, 0.7218]], "relaxed_in": "r²SCAN+rVV10", "starting_structure": "a calculated one from the Alexandria database"}, "values": {"electron_mass_mₑ": 2.6, "electron_masses_by_direction_mₑ": {"along b": 0.9, "at 2° from a": 18, "at 2° from the normal to the ab plane": "over 50"}, "electron_density_of_states_mass_mₑ": 6.9, "effective_density_of_conduction_states_at_300_K_per_cm3": 4.5e+20, "distance_to_the_next_conduction_band_of_its_spin_eV": 0.04, "hole_mass_mₑ": 1.0, "hole_masses_by_direction_mₑ": {"along a": 0.45, "along b": 1.6, "normal to the ab plane": "over 50"}, "hole_density_of_states_mass_mₑ": 3.5, "effective_density_of_valence_states_at_300_K_per_cm3": 1.6e+20, "distance_to_the_next_valence_band_of_its_spin_eV": 0.06}, "ground_state": {"method": "r²SCAN+rVV10", "program": "dft", "energy_above_hull_meV_per_atom": 0, "magnetic_order": "antiferromagnetic"}, "notes_on_the_results": {"notes": ["Electrons: 0.90 mₑ along b, 18.5 at 2° from a and over 230 at 2° from the normal to the ab plane, with a harmonic mean of 2.58. Their density-of-states mass, with all bands and valleys, is 6.89 mₑ. At the edge's own wavevector, the next band of its spin lies 0.18 eV higher. Among the states within 0.1 eV of the edge, that vertical distance falls to about 0.04 eV.", "Holes: 0.45 mₑ along a, 1.62 along b and 350 normal to the ab plane, with a harmonic mean of 1.05. Their density-of-states mass, with all bands and valleys, is 3.49 mₑ. At the edge's own wavevector, the next band of its spin lies 0.13 eV lower. Among the states within 0.1 eV of the edge, that vertical distance falls to about 0.06 eV.", "The gap of these bands, 0.18 eV, is well under HSE06's, 1.05, so their edges may be other states than the real ones, or have other shapes.", "The magnetic cell is twice as large as the crystal's primitive cell. That folds the bands, so the next band can be the same one, brought from another wavevector.", "The remaining notes are on the crystal's structure and ground state.", "In r²SCAN+rVV10, a gap as narrow as this crystal's is often half the real one, or less."]}, "run_times": {"this_property": ["r²SCAN+rVV10 single point with band energies, with its SCF unconverged, 7 runs (24 atoms, 120 k-points, spin-polarised): from 17 min (bands at 2 k-points) to 27 min (bands at 274 k-points) on 16 vCPUs (Intel Xeon), summing to 2.6 h.", "r²SCAN+rVV10 single point with band energies, 7 runs (24 atoms, 120 k-points, spin-polarised): from 13 min (bands at 24 k-points) to 46 min (bands at 320 k-points) on 32 vCPUs, summing to 3.7 h.", "BoltzTraP2, band interpolation and Boltzmann transport (24 atoms, 18 bands, 708 irreducible k-points): 31 s on 4 vCPUs (AMD EPYC).", "Together these used 160 vCPU-hours."]}}